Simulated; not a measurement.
{"formula": "Ti6InC", "space_group": "R-3", "property": "orbital make-up of the electronic states", "method": {"name": "r²SCAN, with Löwdin's projections of the states", "program": "our DFT code", "known_error": "In our tests on 61 crystals, our DFT code and VASP agreed within 0.05 eV on a centre and 1 point on a share nine times in ten, but another choice of orbitals often changes a share by 10 to 60% of itself, and typically moves a centre by 0.1 eV, or by 0.3 for an early metal's d and 0.7 for a metal's p."}, "notes": ["Our DFT code projects the states on free atoms' orbitals, made orthogonal by Löwdin's method, and our own script averages over energy, so counts and shares are approximate.", "A shell's centre is the mean energy of the middle 80% of its filled states, over all its element's atoms, and its marks are the means around their 10% and 90% points. Its count includes its share of the bonds, so a formally empty shell has one too.", "Energies are from the Fermi level, and states are counted down to −17 eV. A shell may have gaps between its marks, so its centre is a mean and needn't be a level. Weight in a distant band can pull a mark far out, and the centre too.", "Densities of states are of both spins, and are converged to about 5%, except beside narrow peaks and in dips. Those at the Fermi level are averaged over about 0.1 eV, so beside a steep edge they take in its tail.", "The rest of the states lies in shells that aren't named, such as most elements' outer s, or in no orbital, as between the atoms. Most metals' empty p shells aren't projected on, so their neighbours' counts and shares take in part of that weight.", "These states are calculated without spin–orbit coupling, which would split In 5p."], "caution": "The crystal's structure or ground state is in some doubt; see the notes after the results.", "structure": {"cell": {"a": 7.947, "c": 7.174}, "sites": [["Ti", "18f", 0.0725, 0.2454, 0.6609], ["In", "3a", 0, 0, 0], ["C", "3b", 0, 0, 0.5]], "relaxed_in": "r²SCAN", "starting_structure": "a calculated one from the Alexandria database"}, "values": {"filled_shells": {"Ti 3d": {"electrons_per_atom": 2.9, "centre_eV": -1.37, "lower_mark_eV": -4.1, "upper_mark_eV": -0.3}, "In 5s": {"electrons_per_atom": 1.2, "centre_eV": -6.38, "lower_mark_eV": -7.1, "upper_mark_eV": -3.6}, "In 5p": {"electrons_per_atom": 2.9, "centre_eV": -2.37, "lower_mark_eV": -4.4, "upper_mark_eV": -0.9}, "C 2p": {"electrons_per_atom": 3.4, "centre_eV": -3.79, "lower_mark_eV": -4.6, "upper_mark_eV": -1.9}}, "states_at_the_fermi_level_per_eV_per_atom": 0.7, "mean_states_per_eV_per_atom_in_ranges_from_the_fermi_level": {"−1.5 to 0 eV": 1.18, "−0.3 to 0 eV": 0.88, "0 to 0.3 eV": 0.84, "0 to 1.5 eV": 1.05}, "shares_at_the_fermi_level_percent": {"Ti 3d": 88, "In 5p": 2, "C 2p": 2, "the rest": 8}, "states_at_the_fermi_level_per_eV_per_atom_of_its_element": {"Ti 3d": 0.82, "In 5s": 0.006, "In 5p": 0.1, "C 2p": 0.1}}, "ground_state": {"method": "r²SCAN", "program": "our DFT code", "energy_above_hull_meV_per_atom": 80, "magnetic_order": "ferromagnetic", "kind_of_order_is_decided_in_this_method": false}, "notes_on_the_results": {"notes": ["Within 1.5 eV of the Fermi level the density of states, per eV and atom and averaged over about 0.1 eV, is highest (1.51) at −1.25 eV. It stays above half of that from −1.48 to −0.08 eV. Within 1.5 eV of the Fermi level it is lowest (0.66) at the lower end of that range.", "The remaining notes are on the crystal's structure and ground state.", "The magnetic order is undecided, since the lowest states are too close to rank with confidence. DFT often gives a metal weak moments that the real one lacks, so this one's may not be real."]}, "run_times": {"this_property": ["Our DFT code, r²SCAN single point with density of states (8 atoms, 7×7×7 k-mesh, 13×13×13 k-mesh for the density of states, spin-polarised): 41 s on 16 vCPUs (AMD EPYC)."]}}